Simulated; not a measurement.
{"formula": "Sc5In2Ga2", "space_group": "Cmce", "property": "plasma frequency and Fermi velocity", "method": {"name": "r²SCAN", "program": "The DFT code and BoltzTraP2 26.3.1", "known_error": "In our tests on 28 metals, its plasma frequencies missed the measured ones by 13% in the median and were mostly too high, most of all in the magnets Fe and FeSn, at 1.7 and 2.6 times the measured."}, "notes": ["BoltzTraP2 interpolated the bands from 620 irreducible k-points. The sums over the Fermi surface are at 300 K, without spin–orbit coupling. The plasma frequency is Drude's, unscreened. All electrons are taken to have one mean free path λ, which isn't calculated. Correlations that make electrons heavier are left out.", "These are the figures of the magnetic order that is given, and can change much with that order."], "caution": "The crystal's structure or ground state is in some doubt; see the notes after the results.", "values": {"plasma_frequency_eV": 1.79, "rms_fermi_velocity_1e5_m_per_s": 1.85, "resistivity_times_mean_free_path_1e-16_ohm_m2": 32.1, "lowest_plasma_frequency_eV": 1.56, "highest_plasma_frequency_eV": 1.92, "resistivity_times_mean_free_path_along_best_axis_1e-16_ohm_m2": 27.9, "resistivity_times_mean_free_path_along_worst_axis_1e-16_ohm_m2": 39.5, "spin_polarisation_of_current_percent": -14}, "structure": {"cell": {"a": 15.057, "b": 7.353, "c": 7.18}, "sites": [["Sc", "4a", 0, 0, 0], ["Sc", "16g", 0.1264, 0.1846, 0.3208], ["In", "8d", 0.2211, 0, 0], ["Ga", "8f", 0, 0.1208, 0.6231]], "relaxed_in": "r²SCAN", "starting_structure": "a calculated one from the Alexandria database"}, "ground_state": {"method": "r²SCAN", "program": "dft", "energy_above_hull_meV_per_atom": 57, "magnetic_order": "ferromagnetic", "kind_of_order_is_decided_in_this_method": false}, "notes_on_the_results": {"notes": ["The plasma frequency is 1.92 eV along b, 1.85 along c and 1.56 along a, with a root mean square of 1.79.", "The resistivity times λ is 27.9 × 10⁻¹⁶ Ω m² along b, 31.0 along c and 39.5 along a, with a harmonic mean of 32.1.", "The mean plasma frequency is 1.17 eV for the majority spin and 1.35 eV for the minority spin, which add in squares. In these sums the two spins have 0.49 and 0.29 states per eV and atom, with root-mean-square velocities of 1.53 and 2.29 × 10⁵ m/s. With one relaxation time, the current's spin polarisation is 14%, in favour of the minority spin.", "The remaining notes are on the crystal's structure and ground state.", "The magnetic order is undecided, since the lowest states are too close to rank with confidence. DFT often gives a metal weak moments that the real one lacks, so this one's may not be real."]}, "run_times": {"this_property": ["r²SCAN single point with band energies, 7 runs (18 atoms, 256 k-points, spin-polarised): from 52 s (bands at 42 k-points) to 3.3 min (bands at 320 k-points) on 16 vCPUs, summing to 16 min.", "BoltzTraP2, band interpolation and Boltzmann transport, 4 runs (18 atoms): from 5 s (20 bands, 42 irreducible k-points) to 8 s (24 bands, 620 irreducible k-points) on 4 vCPUs (Intel Xeon), summing to 24 s.", "Together these used 4.2 vCPU-hours."]}}